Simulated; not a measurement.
{"formula": "Ga2Se2S", "space_group": "Cc", "property": "Seebeck coefficient against doping and temperature", "of": {"carriers": "electrons"}, "method": {"name": "Boltzmann equation at a constant relaxation time, on r²SCAN's bands with spin–orbit coupling", "program": "The DFT code and BoltzTraP2 26.3.1", "known_error": "In our only tests with gaps over 1 eV in r²SCAN, on three oxides and TiCoSb, whose gaps reach 2.2 eV, it fell short of all 14 measured coefficients, typically by a third."}, "notes": ["BoltzTraP2 interpolated the bands from 221 k-points that symmetry leaves distinct, and misses further points near the edges by about 1 meV.", "Each mass is that of one parabolic band with as many electrons and the same conductivity or Seebeck coefficient.", "The values without an axis are for grains of all orientations side by side. In so low a symmetry the axes are the conductivity's principal ones, which are found anew at each doping and temperature.", "While one sign of carrier conducts, the coefficient depends on how the relaxation time changes with energy, and not on its length. The second set of values has scattering in proportion to the density of states, which in doped crystals missed measurements by more, nearly always falling short, and sometimes had the wrong sign.", "Doping only moves the Fermi level in the static crystal's bands, which is crude at 10²¹ per cm³. Phonon drag and polarons are left out, and whether the crystal can be so doped or so heated isn't calculated.", "The remaining notes are on the crystal's structure and ground state.", "The gap in r²SCAN is typically 20 to 30% too narrow, by our tests."], "caution": "Some of these results are doubtful; see the notes after them.", "values": {"net_doping_per_cm3": [1e+18, 1e+19, 1e+20, 1e+21], "seebeck_coefficient_microvolt_per_K": {"300 K": [-305, -130, -36, null], "600 K": [-398, -209, -74, null], "900 K": [-462, -270, -124, null]}, "seebeck_coefficient_with_scattering_by_density_of_states_microvolt_per_K": {"300 K": [-252, -88, -9, null], "600 K": [-339, -153, -22, null], "900 K": [-393, -201, -44, null]}, "seebeck_coefficient_by_axis_microvolt_per_K": {"best conducting": {"300 K": [-306, -131, -39, null], "600 K": [-400, -212, -79, null], "900 K": [-467, -275, -130, null]}, "second": {"300 K": [-304, -129, -34, null], "600 K": [-396, -207, -69, null], "900 K": [-457, -265, -116, null]}, "third": {"300 K": [-304, -129, -34, null], "600 K": [-396, -207, -71, null], "900 K": [-459, -267, -120, null]}}, "conductivity_over_relaxation_time_1e18_per_ohm_m_s": {"300 K": [0.12, 1.1, 8.5, null], "600 K": [0.11, 1.0, 8.1, null], "900 K": [0.094, 0.92, 7.1, null]}, "conductivity_over_relaxation_time_by_axis_1e18_per_ohm_m_s": {"best conducting": {"300 K": [0.16, 1.5, 12, null], "600 K": [0.15, 1.4, 11, null], "900 K": [0.13, 1.3, 10, null]}, "second": {"300 K": [0.11, 1.0, 7.4, null], "600 K": [0.097, 0.93, 6.9, null], "900 K": [0.084, 0.81, 6.1, null]}, "third": {"300 K": [0.09, 0.86, 6.2, null], "600 K": [0.081, 0.78, 5.9, null], "900 K": [0.07, 0.68, 5.2, null]}}, "undoped_seebeck_coefficient_microvolt_per_K": {"900 K": -667}, "undoped_seebeck_coefficient_with_scattering_by_density_of_states_microvolt_per_K": {"900 K": -883}, "undoped_seebeck_coefficient_by_axis_microvolt_per_K": {"best conducting": {"900 K": -512}, "second": {"900 K": -767}, "third": {"900 K": -876}}, "undoped_conductivity_over_relaxation_time_1e18_per_ohm_m_s": {"900 K": 0.00032}, "undoped_conductivity_over_relaxation_time_by_axis_1e18_per_ohm_m_s": {"best conducting": {"900 K": 0.00047}, "second": {"900 K": 0.00028}, "third": {"900 K": 0.00022}}, "undoped_carriers_of_each_sign_per_cm3": {"900 K": 2900000000000000.0}, "fermi_level_above_the_conduction_band_bottom_eV": {"300 K": [-0.02, 0.06, 0.28, null], "600 K": [-0.11, 0.03, 0.27, null], "900 K": [-0.22, -0.03, 0.23, null]}, "conductivity_mass_in_electron_masses": {"300 K": [0.24, 0.25, 0.33, null], "600 K": [0.26, 0.27, 0.35, null], "900 K": [0.3, 0.31, 0.4, null]}, "seebeck_mass_in_electron_masses": {"300 K": [0.23, 0.23, 0.26, null], "600 K": [0.24, 0.24, 0.28, null], "900 K": [0.26, 0.27, 0.34, null]}, "highest_power_factor_over_relaxation_time_1e10_W_per_m_K2_s": {"300 K": 1.9, "600 K": 11, "900 K": 27}, "doping_at_that_power_factor_per_cm3": {"300 K": 9e+18, "600 K": 4e+20, "900 K": 7e+20}, "seebeck_coefficient_at_that_power_factor_microvolt_per_K": {"300 K": -137, "600 K": -72, "900 K": -105}, "with_a_coefficient_of_at_least_100_microvolt_per_K": {"highest_power_factor_over_relaxation_time_1e10_W_per_m_K2_s": {"600 K": 5.2}, "doping_at_that_power_factor_per_cm3": {"600 K": 3e+19}, "seebeck_coefficient_at_that_power_factor_microvolt_per_K": {"600 K": -139}}, "gap_of_these_bands_eV": 1.62}, "structure": {"cell": {"a": 11.568, "b": 6.802, "c": 7.22, "beta": 120.88}, "sites": [["Ga", "4a", 0, 0.061, 0], ["Ga", "4a", 0.1659, 0.4024, 0.4962], ["Se", "4a", 0.0278, 0.4108, 0.1043], ["Se", "4a", 0.209, 0.0944, 0.6601], ["S", "4a", 0.3668, 0.4253, 0.1241]], "relaxed_in": "r²SCAN", "starting_structure": "a calculated one from the Open Quantum Materials Database"}, "ground_state": {"method": "r²SCAN", "program": "dft", "energy_above_hull_meV_per_atom": 8, "magnetic_order": "none"}, "notes_on_the_results": {"notes": ["The bands have a gap of 1.62 eV, against a gap of 1.63 eV without spin–orbit coupling.", "Within 0.3 eV of their bottom, the conduction bands have minima at Γ (one valley).", "The undoped values hang on the gap, and the coefficient above all on the assumption that electrons and holes have the same relaxation time. At 900 K they hold only for a perfect crystal, since a real one's defects can outnumber so few carriers. At 900 K the coefficient can be tens of μV/K off, since the sums count no state over 18 kT from the Fermi level. At 300 and 600 K the gap is too wide for the sums to give them.", "A null Seebeck coefficient at one doping is where the Fermi level would lie over 0.5 eV beyond the gap, which wasn't calculated.", "The highest power factor is sought among the dopings of 10¹⁷ to 10²¹ per cm³ that give the coefficient the carriers' own sign, and leave the Fermi level within 0.5 eV of the gap. At 600 and 900 K it is still rising at one of those limits. At 600 K its coefficient is under 100 μV/K in size, so the carriers' own conduction of heat would leave a poor thermoelectric."]}, "run_times": {"this_property": ["r²SCAN+SOC single point with band energies, 4 runs (10 atoms, 48 k-points): from 9 s (bands at 5 k-points) to 2.0 min (bands at 144 k-points) on 16 vCPUs, summing to 2.7 min.", "BoltzTraP2, band interpolation and Boltzmann transport (10 atoms, 12 bands, 221 irreducible k-points): 21 s on 4 vCPUs (AMD EPYC).", "BoltzTraP2, band interpolation and search for valleys (10 atoms, 12 bands, 221 irreducible k-points): 13 s on 4 vCPUs (AMD EPYC).", "Together these used 46 vCPU-minutes."]}}